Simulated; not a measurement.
{"formula": "BeO", "space_group": "P6_3mc", "property": "the electronic and static permittivities, Born charges and optical vibrations at Γ", "method": {"name": "the dielectric response, starting from the crystal as relaxed in r²SCAN+D4", "program": "our DFT code", "run_in": "r²SCAN+D4", "as_run": ["Our DFT code calculated the response to a field by perturbation theory in r²SCAN, and the vibrations at Γ from displacements in r²SCAN+D4, for the relaxed crystal."], "by_quantity": ["birefringence: r²SCAN, of the electrons alone, at long wavelengths; in size", "electronic permittivity: r²SCAN", "refractive index: r²SCAN, of the electrons alone, at long wavelengths"], "in_general": "Perturbation theory gives the electronic permittivity and, except in most magnets, the Born charges. Where it can't take the ground state's functional, another stands in. Harmonic vibrations give the ions' part. Against measurements, r²SCAN's electronic permittivity was typically 5% off (HSE06's 2%), at worst 31% high or 66% low, and the top frequency 3%. Across 120 crystals, r²SCAN's static permittivity was typically 4% off below 20, and 21% above. Our DFT code gives the electrons' response and force constants. A repeat uses VASP. Our own scripts take slopes where runs give only forces or Berry phases, impose symmetry and sum rules, find the modes, and apply Gonze and Lee's formulas."}, "notes": ["Our DFT code calculated the response to a field by perturbation theory in r²SCAN, and the vibrations at Γ from displacements in r²SCAN+D4, for the relaxed crystal."], "structure": {"cell": {"a": 2.683, "c": 4.358}, "sites": [["Be", "2b", "1/3", "2/3", 0], ["O", "2b", "1/3", "2/3", 0.3776]], "relaxed_in": "r²SCAN+D4", "starting_structure": "a measured one from the Crystallography Open Database"}, "values": {"electronic_permittivity": "2.95 (in r²SCAN)", "static_permittivity": 6.9, "refractive_index": "1.716 (in r²SCAN)", "birefringence": "0.016 (in r²SCAN)", "lowest_optical_vibration_at_Γ_in_cm⁻¹": 342, "highest_vibration_at_Γ_without_the_longitudinal_shift_in_cm⁻¹": 905, "highest_vibration_at_Γ_with_the_longitudinal_shift_in_cm⁻¹": 1119}, "notes_on_the_results": {"notes": ["Electronic permittivity ε∞, with the ions held: 2.93 in the plane of a and b and 2.98 along c, with a mean of 2.95. Well below the gap and above the vibrations, the mean gives a refractive index of 1.716, and the birefringence is 0.016, with the higher index for a field along c.", "Born charges in e, as means over directions: Be +1.82, O −1.82. For a shift and a field along c they are +1.86 and −1.86.", "Static permittivity, with the ions free and the cell held: 6.62 in the plane of a and b and 7.38 along c, with a mean of 6.87. Of the 3.93 that the ions add to the mean, 2.46 comes from the vibration at 744 cm⁻¹ (kinetic energy 64% Be and 36% O) and 1.47 from that at 704 cm⁻¹ (64% Be and 36% O). The polar vibrations' mean frequency, weighted by what each adds and taken over inverse squares, is 729 cm⁻¹.", "Optical vibrations at Γ, without the longitudinal shift, in cm⁻¹: 342 (×2), 704*, 704 (×2), 730, 744* (×2), 905. Those marked * are infrared-active. The lowest one's kinetic energy is 67% O and 33% Be, and the highest one's 94% Be. With the field that a long polar wave brings, the highest frequency in any direction is 1119 cm⁻¹, and that vibration's kinetic energy is 64% Be and 36% O."]}, "run_times": {"this_calculation": ["Our DFT code, r²SCAN+D4 finite-difference Γ-point phonons with their ground state (4 atoms, 486 k-points): 10 s on 4 vCPUs (Intel Xeon).", "Our DFT code, r²SCAN DFPT permittivity and Born charges with their ground state (4 atoms, 486 k-points): 18 s on 4 vCPUs (Intel Xeon).", "Together these used 1.9 vCPU-minutes."]}}